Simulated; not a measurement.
{"formula": "Ca3Mg2Zn2", "space_group": "C2/m", "property": "Bader charges", "method": {"name": "r²SCAN, with Bader's analysis of the density", "program": "our DFT code", "known_error": "In our tests on over 100 crystals, our DFT code's and VASP's mean charges of an element differed by 0.01 e in the median, and by about 0.3 e at most, in perchlorates, where our DFT code's match a calculation with all the electrons."}, "notes": ["Sites are numbered by element in the order of the structure's list, and are given only where an element's atoms differ by 0.05 e or more.", "A Bader charge is not an oxidation state: in a salt it's usually smaller, and in an alloy it also counts how the atoms share the space.", "Our own script averages the atoms' charges, and gives any maximum of the density on a bond between two like atoms of a non-metal or metalloid to those atoms.", "Electrons between the atoms, as in an electride, count as an atom's unless the density has a maximum there."], "values": {"mean_charges_e": {"Ca": 1.24, "Mg": -0.1, "Zn": -1.77}, "charges_of_unlike_sites_e": {"Ca1": 1.16, "Ca2": 1.29}, "mean_basin_volumes_Å3": {"Ca": 17.5, "Mg": 29.8, "Zn": 38.6}}, "structure": {"cell": {"a": 11.344, "b": 4.442, "c": 7.617, "beta": 99.38}, "sites": [["Ca", "2a", 0, 0, 0], ["Ca", "4i", 0.3677, 0, 0.6333], ["Mg", "4i", 0.3113, 0, 0.1513], ["Zn", "4i", 0.0817, 0, 0.6368]], "relaxed_in": "r²SCAN", "starting_structure": "a calculated one from the Alexandria database"}, "ground_state": {"method": "r²SCAN", "program": "our DFT code", "energy_above_hull_meV_per_atom": 49, "magnetic_order": "none"}, "run_times": {"this_property": ["Our DFT code, r²SCAN single point with Bader charges (7 atoms, 576 k-points): 11 s on 16 vCPUs (AMD EPYC)."]}}